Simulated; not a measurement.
{"formula": "CuS2O6F2", "space_group": "P-1", "property": "relaxed structure and formation energy", "method": {"name": "r²SCAN+U+rVV10 (U = 3 eV on Cu)", "program": "dft", "known_error": "On oxides, oxysalts and halides of mono- and divalent Cu in our tests, each left out of the fit of its elements' energies, it missed measured formation enthalpies by 0.02 eV per atom on average. Its competing phases and elements may have used one too. Put on one zero, their energies agreed within 0.13 meV per atom in nine of ten, but about one magnetic run in fifty ended in another state."}, "notes": ["A learned potential took the relaxation's first steps, and DFT finished it. No distortion of lower symmetry was looked for, except any that an order of spins or orbitals brings, so the crystal may be unstable against one.", "The hull is built from a list of measured and predicted phases of these elements, in the same method. Most of those were relaxed by a learned potential and then loosely by DFT, which in a few left the potential's cell as it was.", "The energies of the metals with a U, and of O₂, F₂ and Cl₂, each have a shift that is fitted to measured formation enthalpies.", "A label such as O1 counts that element's sites, in the structure's order.", "In our tests on ten oxides and oxychlorides of divalent Cu, the gap in r²SCAN with a U missed measured ones by 0.4 eV on average, and was from 1.0 too narrow to 0.4 too wide.", "r²SCAN+U+rVV10 can choose the wrong magnetic order, or give one to a crystal that really has none.", "With a U, an order of the d orbitals can distort a crystal far more than it really does."], "caution": "Some of these results are doubtful; see the notes after them.", "values": {"formation_energy_eV_per_atom": -1.511, "energy_above_hull_meV_per_atom": 0, "band_gap_eV": 2.27, "gap_is_direct": false, "least_direct_gap_eV": 2.28, "density_g_per_cm3": 3.1, "volume_Å3_per_atom": 12.73, "magnetic_order": "ferromagnetic", "kind_of_order_is_decided_in_this_method": false, "net_moment_μB_per_formula_unit": 1.0, "dimensions_of_bonding": 2, "is_polar": false, "nearest_neighbours_Å": {"S–O": 1.43, "S–F": 1.56, "Cu–O": 1.97}, "neighbours": {"Cu": "6 O (4 at 1.97 and 2 at 2.28 Å) [CuO₆ octahedron, uneven bonds]", "S": "3 O (1 at 1.43 and 2 at 1.46 Å) and 1 F at 1.56 Å", "O1": "1 S at 1.46 Å and 1 Cu at 1.97 Å (S–O–Cu 133°)", "O2": "1 S at 1.43 Å and 1 Cu at 2.28 Å (S–O–Cu 132°)", "O3": "1 S at 1.46 Å and 1 Cu at 1.97 Å (S–O–Cu 132°)", "F": "1 S at 1.56 Å"}, "lowest_mixture_of_other_formulas": [{"formula": "CuSO4", "space_group": "Pnma", "share_of_atoms": 0.545, "formation_energy_eV_per_atom": -1.319, "structure_is_from": "the Materials Project"}, {"formula": "SO2F2", "space_group": "P4_12_12", "share_of_atoms": 0.455, "formation_energy_eV_per_atom": -1.679, "structure_is_from": "the Materials Project"}], "energy_above_that_mixture_meV_per_atom": -29}, "structure": {"cell": {"a": 4.766, "b": 4.928, "c": 6.741, "alpha": 92.16, "beta": 91.14, "gamma": 117.68}, "sites": [["Cu", "1a", 0, 0, 0], ["S", "2i", 0.3395, 0.6746, 0.7682], ["O", "2i", 0.0616, 0.7058, 0.8235], ["O", "2i", 0.3221, 0.3831, 0.8054], ["O", "2i", 0.3621, 0.0558, 0.1743], ["F", "2i", 0.3285, 0.6842, 0.5378]], "relaxed_in": "r²SCAN+U+rVV10 (U = 3 eV on Cu)", "before_relaxation": {"source": "a calculated one from the Alexandria database", "space_group": "P-3", "cell": {"a": 5.018, "c": 7.132}, "sites": [["Cu", "1a", 0, 0, 0], ["S", "2d", "1/3", "2/3", 0.2194], ["O", "6g", 0.069, 0.3689, 0.1721], ["F", "2d", "1/3", "2/3", 0.4417]]}}, "notes_on_the_results": {"notes": ["Another state ties with parallel spins, which are shown by convention.", "The lowest orders that were compared lie within 1 meV per magnetic atom of each other, so in this method the crystal would order only below about 10 K, if at all, unless other pairs of spins couple more strongly.", "The crystal's relaxation began in space group P-3 with 11 atoms in the primitive cell, and didn't keep that symmetry.", "The strongest bonds, judged by their lengths, form layers, and the shortest contact between those is F–F at 2.82 Å.", "The formation energy is relative to Cu's fitted energy, orthorhombic S₈, O₂'s fitted energy and F₂'s fitted energy.", "No other structure of this formula was found to lie lower.", "The magnetic order is undecided, since the lowest states are too close to rank with confidence.", "The gap depends on the order: in r²SCAN+U+rVV10 and on the same k-points, another state, with opposed spins and no net moment, has a gap that is 0.13 eV wider.", "Occupations of the d shells' natural orbitals, out of 1 for each spin, with U = 3 eV on Cu: Cu, majority 1.00 × 2, 0.99 × 3 and minority 1.00 × 2, 0.99 × 2, 0.23.", "The electrons with a U may settle in several states, and this is the lowest that a search found in this cell. The orbitals with a U have less symmetry than the starting structure, and the atoms were free to follow.", "The band gap is indirect, from the zone-boundary point k = (0, 0.5, −0.5) to a point near k = (−0.1, 0.27, 0.39). Both edges of the gap belong to the minority spin. The least direct gap within one spin lies at the zone-boundary point k = (0, 0.5, −0.5). Here k is in the reciprocal axes of the conventional cell."]}, "run_times": {"relaxation_and_ground_state": ["The learned potential PET-MAD, first guess at the structure, which DFT may not use (11 atoms): 11 s on 4 vCPUs (AMD EPYC).", "r²SCAN+U+rVV10 single point (11 atoms, 81 k-points, spin-polarised): 18 s on 4 vCPUs (AMD EPYC).", "r²SCAN+U+rVV10 search for the lowest filling of the orbitals, 3 runs (11 atoms, 18 k-points, spin-polarised, light settings): 18 to 52 s each on 4 vCPUs (AMD EPYC), summing to 91 s.", "r²SCAN+U+rVV10 single point, 8 runs (11 atoms): from 10 s (75 k-points, light settings) to 22 s (81 k-points, spin-polarised) on 4 vCPUs (AMD EPYC), summing to 2.1 min.", "r²SCAN+U+rVV10 single point, 13 runs (spin-polarised): from 6 s to 12 s (both of those: 22 atoms, 40 k-points, light settings) on 16 vCPUs (AMD EPYC), summing to 1.9 min.", "r²SCAN+U+rVV10 relaxation, 5 runs (spin-polarised): from 21 s (11 atoms, 75 k-points, 10 steps) to 38 s (11 atoms, 81 k-points, 18 steps) on 16 vCPUs (AMD EPYC), summing to 2.4 min.", "r²SCAN+U+rVV10 single point with band energies, 2 runs (11 atoms, 320 k-points, spin-polarised): 19 s (bands at 49 k-points) and 29 s (bands at 228 k-points) on 16 vCPUs (AMD EPYC).", "Together these used 98 vCPU-minutes."]}}